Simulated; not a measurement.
{"material": "an amorphous solid of 71.0% B₂O₃, 20.0% BaO, 9.0% Al₂O₃ by moles", "nominal_atomic_percent": {"Al": 4.09, "B": 32.27, "Ba": 4.55, "O": 59.09}, "how_its_cells_were_made": "The learned potential PET-MAD-S 1.6 cooled 6 melts of about 99 atoms (starting temperature 2700 to 3200 K) at 73 to 88 K/ps, with its pressure corrected to DFT's, to 45% of their starting temperature, and then to 300 K in a few ps. VASP, in r²SCAN+rVV10 without spin, then relaxed each glass's atoms and volume at 0 K. Springs kept the hot anions from pairing. So fast a quench leaves more disorder than a real glass has, and the composition may really crystallise or unmix.", "cell": "Number 2 of 6. One cell's values scatter about the glass's.", "atoms_in_the_cell": {"Al": 4, "B": 32, "Ba": 4, "O": 58}, "structure": {"method": "A learned potential's quench, last relaxed in r²SCAN+rVV10 by our DFT code.", "cubic_cell_side_angstrom": 10.558, "positions_angstrom": {"Al": [[7.16, 2.61, 4.85], [0.53, 7.37, 7.17], [2.25, 7.24, 5.11], [10.11, 2.51, 1.39]], "B": [[6.83, 3.5, 7.61], [0.19, 5.06, 5.66], [4.27, 8.74, 8.25], [7.04, 6.58, 3.57], [2.27, 9.68, 9.38], [8.53, 0.2, 2.55], [9.32, 8.15, 9.51], [5.7, 5.02, 2.33], [2.28, 9.57, 6.9], [4.18, 6.25, 8.98], [6.64, 1.84, 9.21], [4.24, 3.51, 0.92], [2.55, 1.85, 1.83], [6.57, 9.08, 7.46], [2.37, 3.42, 7.68], [2.07, 10.04, 1.28], [8.52, 6.7, 5.4], [0.61, 3.66, 9.66], [4.51, 3.73, 8.97], [1.73, 0.82, 5.0], [7.51, 1.54, 0.81], [1.93, 6.51, 9.72], [8.6, 4.88, 6.94], [3.01, 8.09, 2.66], [9.55, 4.0, 3.64], [2.68, 3.01, 5.31], [0.53, 0.67, 2.87], [8.84, 8.58, 7.06], [4.76, 7.26, 4.21], [10.34, 5.93, 10.11], [7.78, 10.45, 5.93], [4.74, 3.71, 4.17]], "Ba": [[9.9, 0.65, 8.87], [4.76, 1.06, 6.51], [5.43, 9.56, 0.78], [10.1, 7.86, 2.13]], "O": [[5.55, 2.62, 4.1], [1.86, 3.22, 6.41], [1.1, 6.09, 5.89], [8.95, 9.15, 10.25], [4.82, 5.07, 8.75], [7.38, 0.8, 1.96], [9.68, 1.04, 2.5], [8.64, 2.12, 0.39], [0.65, 0.49, 4.29], [0.97, 6.37, 0.17], [3.23, 6.29, 10.02], [9.79, 3.94, 2.32], [6.13, 7.17, 4.36], [7.38, 1.17, 8.37], [1.63, 9.85, 8.18], [3.68, 3.87, 5.03], [1.51, 3.81, 8.64], [0.96, 10.07, 2.18], [5.02, 4.87, 3.49], [3.93, 6.97, 5.2], [2.2, 0.24, 6.12], [3.02, 0.64, 1.45], [7.6, 8.22, 7.64], [8.5, 9.53, 2.98], [7.97, 4.18, 7.92], [8.43, 3.59, 4.26], [4.48, 7.32, 8.24], [2.89, 8.83, 1.53], [1.47, 6.77, 8.48], [6.58, 9.81, 6.26], [3.67, 9.27, 7.05], [1.57, 8.46, 6.23], [9.86, 8.34, 8.15], [6.48, 3.18, 6.38], [3.56, 9.23, 9.46], [8.92, 9.9, 6.5], [1.98, 7.64, 3.43], [4.02, 3.22, 10.18], [10.2, 4.64, 9.79], [9.4, 7.57, 6.03], [3.38, 2.98, 1.86], [6.0, 3.03, 8.71], [5.63, 9.36, 8.4], [3.7, 3.17, 7.87], [0.57, 2.58, 10.44], [4.35, 7.81, 2.99], [9.32, 6.82, 9.93], [7.9, 5.75, 6.14], [9.96, 4.76, 6.77], [6.77, 5.92, 2.38], [2.55, 1.88, 4.58], [5.32, 4.36, 1.21], [1.22, 1.92, 2.29], [0.02, 4.63, 4.4], [8.35, 6.71, 4.03], [7.72, 1.0, 5.19], [6.38, 1.51, 10.55], [1.55, 10.01, 10.48]]}}, "density": {"method": "The volume that VASP's r²SCAN+rVV10 gave after the learned potential's quench.", "known_error": "It was 4% from the measured density (root mean square) in 45 oxide glasses and dense films.", "g_per_cm3": 2.72}, "thermal_conductivity": {"method": "Calculated by the harmonic theory of Allen and Feldman, in r²SCAN+rVV10 without spin, by our plane-wave PAW DFT code. That relaxed the cell's atoms again at its volume, to 0.003 eV/Å, and found its force constants by perturbation theory, at 500 eV and Γ. They were interpolated to 4×4×4 wavevectors, with the long-ranged forces of the Born charges. A mode's diffusivity sums its couplings to the others by the heat flux, and we gave that sum's delta function a Gaussian's standard deviation of 2 meV, which is four spacings of the lower half of the modes. The modes have Bose–Einstein statistics, and the structure is frozen at every temperature. Anharmonicity, the long free paths of sound waves, any electrons' heat and a film's interfaces are left out.", "known_error": "It usually reads low, and it failed its check on films. For about 55 bulk oxide glasses at room temperature, it gave a median 0.8 of the measured value, and 0.65 to 1.1 for eight in ten. About a quarter of those were measured as diffusivities, which we multiplied by our own heat capacities. For 19 oxide and nitride films the median was 0.8 too, but that range was 0.5 to 1.6, and it predicted the changes between one laboratory's films no better than assuming none. In–Zn and In–Ga–Zn oxides read 0.45 to 0.75, and no oxide of Hf or Zr could be checked. Other temperatures are nearly unchecked, and the cold values can be much lower still, as Si₃N₄'s was at 100 K.", "at_300_k_w_per_m_k": 0.625, "along_x_y_and_z_at_300_k_w_per_m_k": [0.628, 0.583, 0.663], "by_temperature_w_per_m_k": {"100 K": 0.304, "150 K": 0.407, "200 K": 0.491, "250 K": 0.563, "300 K": 0.625, "400 K": 0.723, "500 K": 0.794, "600 K": 0.845}}, "dielectric_response": {"method": "Perturbation theory in r²SCAN+rVV10 by our DFT code, on a shifted 2×2×2 mesh, with the ions' part from the harmonic modes at Γ. One soft mode can dominate that part in a cell.", "known_error": "These weren't themselves checked against measurements. In 356 oxide cells both constants were a median 2% above those of a method in VASP, whose static constant erred by about 25% against measured oxides. That one was 1.6 to 1.8 times too high for five of nine films with much La or Zr, and only 0.4 to 0.6 of the four highest measured constants, those of Nb₂O₅, SrTa₂O₆, LaLuO₃ and a bismuth borate.", "electronic_dielectric_constant": 2.44, "static_dielectric_constant": 5.81, "mean_born_charges_e": {"Al": 2.81, "B": 2.24, "Ba": 2.59, "O": -1.61}}, "run_times": ["r²SCAN+rVV10 relaxation, perturbation theory with a field and Allen–Feldman sums in our DFT code (98 atoms): 324 s on 16 vCPUs (AMD EPYC)."]}